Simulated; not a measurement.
{"formula": "MgNiPt2", "space_group": "I4/mmm", "property": "optical response and colour of a metal", "method": {"name": "r²SCAN", "program": "dft", "known_error": "In our tests on 21 metals, its reflectance near 633 nm missed the measured one by 4 percentage points in the median, but by 19 to 28 in copper, TiN and AuAl₂, and in an earlier test by 38 in VN."}, "notes": ["The spectrum is that of independent particles, without local fields or spin–orbit coupling. The free electrons' damping isn't calculated, but taken as 0.1 eV. The transitions between bands are smeared by 0.1 eV, and their lifetimes, which would smooth peaks and dips, are left out.", "A reflectance is a flat surface's at normal incidence, and the colour is that of its mirror reflection in daylight. They and ε are means over polarisations. The film is free-standing and has that mean ε, and the sunlight is AM1.5G. The sphere is far smaller than the wavelength, and a value for a range is a mean over photon energy.", "These are the figures of the magnetic order that is given, and can change much with that order. The plasma energy and colour can be far off if the moments are false.", "The lowest plasmon is taken as the first energy at which ε₁ rises through zero with an ε₂ under 2, or under 5 if that zero is sharp. The strongest peak of energy loss can lie far higher. Over 8 eV ε₁ often grazes zero, so the plasmon can be many eV wide, and another zero could have counted. Its energy hasn't been tested against measurement.", "The remaining notes are on the crystal's structure and ground state.", "r²SCAN can give a metal moments that are too large, or that the real one lacks, and can choose the wrong order."], "values": {"unscreened_plasma_energy_of_free_electrons_eV": 5.73, "least_unscreened_plasma_energy_over_polarisations_eV": 5.38, "polarisation_of_plasmon_and_onset": "none, as they are those of the mean ε", "lowest_plasmon_eV": 17.9, "interband_onset_eV": null, "reflectance_percent": {"450 nm": 59, "550 nm": 58, "633 nm": 61, "650 nm": 61}, "permittivity_at_633_nm": {"ε1": -5.5, "ε2": 22}, "interband_ε2": {"0.5 eV": 44, "0.75 eV": 28, "1 eV": 32, "1.25 eV": 37, "1.5 eV": 27, "2 eV": 21, "3 eV": 14, "5 eV": 5.4}, "plasmonic_quality_−ε1/ε2_at_633_nm": 0.25, "colour_CIELAB": {"L*": 81, "a*": 1, "b*": 0, "C*": 1}, "sunlight_absorbed_by_an_opaque_piece_percent": 36, "daylight_through_a_10_nm_film_percent": 20, "width_of_hyperbolic_range_eV": 0.0, "absorption_of_a_small_sphere_in_water_um2_per_um3": {"400 to 700 nm": 14, "700 to 1350 nm": 4.6}, "mean_interband_ε2_from_800_to_2500_nm": 33}, "structure": {"cell": {"a": 3.951, "c": 7.299}, "sites": [["Mg", "2a", 0, 0, 0], ["Ni", "2b", 0, 0, 0.5], ["Pt", "4d", 0, 0.5, 0.25]], "relaxed_in": "r²SCAN", "starting_structure": "a calculated one from the Alexandria database"}, "ground_state": {"method": "r²SCAN", "program": "dft", "energy_above_hull_meV_per_atom": 46, "magnetic_order": "ferromagnetic"}, "notes_on_the_results": {"notes": ["The free electrons' plasma energy is 5.73 eV (5.9 across c and 5.4 along c). The mean ε₁ first rises through zero at 8.38 eV, but with an ε₂ of 3.0 that is too damped to count as a plasmon. With such a loss a zero counts only if its width is under a fifth of its energy, and this one's width is more than that energy. The lowest zero that is sharp, or has little loss, is the plasmon at 17.90 eV.", "Up to 8 eV, the mean ε₂ of the transitions between bands has a local peak of 37 at 1.2 eV. It is already over 1 at 0.3 eV, the lowest energy that is looked at, so no onset is given. A clear window, in which it stays under 1 just above the plasmon, is looked for only where the plasmon lies under 5 eV.", "At 633 nm, depending on the polarisation, it reflects 61% across c and 59% along c, a contrast of 2 points.", "The absorption of a small sphere of it in water has no strong, clear peak between 0.5 and 5 eV, but rises to 88 μm² per μm³ by 5 eV. The sphere's plasmon needs ε₁ near −3.5 and a small ε₂.", "From 5.64 eV to 6.06 eV, ε₁ is negative for one polarisation and positive for another, and that is the widest of several such stretches. But to count as hyperbolic it has to be larger in size than ε₂ in both, and no such range is 0.05 eV wide. Within that stretch it comes nearest at 5.80 eV, where ε is −1.4 + 5.1i across c and 0.51 + 4.8i along c."]}, "run_times": {"this_property": ["r²SCAN single point with independent-particle optics (4 atoms, 3,888 k-points, 972-point k-mesh for the optics, 68 bands, k·p interpolation between the k-points, spin-polarised): 2.0 min on 4 vCPUs (Intel Xeon)."]}}